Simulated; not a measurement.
{"formula": "Cs2CdBr4", "space_group": "P2_1/c", "property": "spin–orbit splittings at the band edges", "method": {"name": "r²SCAN with spin–orbit coupling", "program": "dft", "known_error": "In our tests on 11 semiconductors with no atom heavier than tellurium, r²SCAN's split-off energies were typically 5% under the measured ones (in Carrier and Wei, arXiv:cond-mat/0403409), while its gaps are usually too narrow, and its spin splittings have had only one test against measurement (Sakano et al., arXiv:1205.3005)."}, "notes": ["The bands, and so the gap, were made self-consistent with spin–orbit coupling, with no atom moved.", "The crystal has an inversion, which with time reversal keeps every level twofold, so no band's spins are split.", "The remaining notes are on the crystal's structure and ground state.", "The gap of a halide in r²SCAN+rVV10 is typically 25 to 35% too narrow, by our tests."], "caution": "The crystal's structure or ground state is in some doubt; see the notes after the results.", "values": {"r²SCAN_gap_without_the_coupling_eV": 3.99, "r²SCAN_gap_with_the_coupling_eV": 3.9, "valence_top_at": "Γ", "conduction_bottom_at": "Γ", "valence_spin_splitting_meV": 0, "valence_spin_splitting_coefficient_α_eV_Å": 0, "conduction_spin_splitting_meV": 0, "conduction_spin_splitting_coefficient_α_eV_Å": 0}, "structure": {"cell": {"a": 7.709, "b": 10.191, "c": 15.811, "beta": 117.85}, "sites": [["Cs", "4e", 0.0537, 0.0114, 0.3263], ["Cs", "4e", 0.3762, 0.1152, 0.1088], ["Cd", "4e", 0.3315, 0.7202, 0.0741], ["Br", "4e", 0.1167, 0.6683, 0.4097], ["Br", "4e", 0.2219, 0.6896, 0.6952], ["Br", "4e", 0.3278, 0.0324, 0.5842], ["Br", "4e", 0.3201, 0.1817, 0.8682]], "relaxed_in": "r²SCAN+rVV10", "starting_structure": "a calculated one from the Materials Project"}, "ground_state": {"method": "r²SCAN+rVV10", "program": "dft", "energy_above_hull_meV_per_atom": 21, "magnetic_order": "none"}, "notes_on_the_results": {"notes": ["Without the coupling, the valence edge at Γ has three levels within 64 meV. With it, the second pair of levels there lies 81 meV lower than the first, and the third 101 meV lower. The closest fit to one threefold level has a split-off energy of 77 meV, with the reverse of the coupling's sign in p orbitals. That doesn't count as a value, since without the coupling another level lies only 63 meV beyond them, and may be among those pairs.", "Without the coupling, the conduction edge isn't a threefold level that lies clear of the other bands, so it gets no split-off energy.", "The remaining notes are on the crystal's structure and ground state.", "Another structure of this formula, one built by analogy with a form of Cs₂CdCl₄, in space group I4/mmm, lies 15 meV per atom below the crystal."]}, "run_times": {"this_property": ["r²SCAN single point (28 atoms, 12 k-points): 20 s on 4 vCPUs (AMD EPYC).", "r²SCAN single point (28 atoms, 40 k-points): 22 s on 16 vCPUs (AMD EPYC).", "r²SCAN single point with band energies, 2 runs (28 atoms, 12 k-points): 12 s (bands at 5 k-points) and 30 s (bands at 34 k-points) on 16 vCPUs (AMD EPYC).", "r²SCAN+SOC single point with band energies (28 atoms, 12 k-points, with a search for the band edges over many further k-points): 38 s on 16 vCPUs (AMD EPYC).", "Together these used 29 vCPU-minutes."]}}